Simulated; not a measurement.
{"material": "Hf₅Ge₃ on 4H-SiC(000-1)", "family": "contacts to silicon carbide", "design": {"semiconductor": "4H-SiC", "face": "(000-1)", "contact": "Hf5Ge3"}, "name": "Hf₅Ge₃ on 4H-SiC(000-1)", "semiconductor": "4H-SiC", "semiconductor_face": "(000-1)", "contact": "Hf5Ge3", "contact_structure": "Mn₅Si₃ type", "contact_space_group": "P6_3/mcm", "spin": "none, so any magnetic order is left out", "terminating_element": null, "segregated_element": null, "method": "Periodic cells of alternating semiconductor and contact, each with two interfaces and its own orientation of the contact, which takes the strain. The learned potential PET-MAD chose each cell's endings and arrangement. Our DFT code then relaxed all but the semiconductor's middle in r²SCAN (PAW, 480 eV). A barrier joins r²SCAN's Fermi level to the bulk's HSE06 band edges through the electrostatic potential in that middle, with spin–orbit coupling in the valence edge. It is the named face's, and the interface energy is the mean of that face's and the opposite one's. The interface energy is against the bulk semiconductor and the strained contact, whose strain energy is the learned potential's, at the chemical potentials given, which are in the middle of any range that is left free, and against the pure element for any added atoms. That with no reservoir has each cell at the potentials that favour it least, of those that the two crystals allow. A relaxation has settled once its forces are under 0.12 eV/Å and the next step promises under 0.03 eV, or once they are under 0.35 eV/Å and two steps have gained under 0.03 eV.", "check_against_measurements": {"summary": "This method failed its comparison with measurements on such contacts. Against 8 published barriers of cleanly laid or reacted contacts on bare 6H-SiC, it was 0.39 eV off (root mean square), and 0.18 eV too high on average. Seven more, on oxygen-covered 3C-SiC, were 0.71 eV too low. Over all 15, the difference between two contacts was 0.51 eV off, which is worse than the 0.41 eV of predicting none, and had the right sign in only 12 of 23 pairs that differ by 0.2 eV or more. Most compounds, and interface energies, are unchecked. The calculated gaps are 0.11 to 0.14 eV under the measured ones in Hara's thesis (Kyoto University). So these values are this method's, and aren't known to be a real contact's.", "properties": {}}, "notes": ["with one cell, the barrier is that of the arrangement found, and another search could give a different one", "on this polar face the barrier is rough, as the potential's slope in the semiconductor's middle is followed in a straight line to the face", "every interface is clean and at 0 K; the search lets the outer 3 to 4 Å of each crystal mix, which for a reactive metal can take up most or all of the contact, as that may be only 11 Å thick", "the search is short and can miss the lowest arrangement, and the barriers have no image lowering or band bending", "the k-mesh is shifted to leave out the zone's centre, so states at a band's very edge aren't sampled; a negative barrier means that the Fermi level lies in the band, and its size is rough", "VASP supplied the band edges' small steps from the k-mesh to the true extrema, and the spin–orbit shift", "the search could add or remove outer atoms, so the element that meets the contact needn't be the one that usually ends this face"], "electron_barrier_eV": 1.27, "hole_barrier_eV": 1.87, "hse06_band_gap_eV": 3.14, "interface_energy_J_per_m2": 1.76, "interface_energy_with_no_reservoir_J_per_m2": 1.84, "values_are": "means over the cells", "cells_without_a_result": 0, "barrier_standard_error_eV": 0.27, "barrier_standard_error_is": "from the 0.27 eV by which such a contact's cells usually scatter", "chemical_potentials_against_the_elements_eV": {"Si": -0.36, "C": -0.36, "Hf": -0.59, "Ge": -0.98}, "cells": [{"contact_face": "(0001)", "contact_strains_percent": [2.3, 2.3], "area_angstrom2": 57.4, "formula": "C64Ge14Hf23Si63", "electron_barrier_eV": 1.27, "hole_barrier_eV": 1.87, "interface_energy_J_per_m2": 1.76, "rough_electron_barrier_at_the_opposite_face_eV": 0.97, "k_mesh": [4, 4, 1], "largest_force_eV_per_angstrom": 0.099, "relaxation_settled": true, "thickest_mixed_layer_angstrom": 0.7, "contact_atoms": 37, "contact_atoms_over_3.6_angstrom_from_the_semiconductors": 19, "structure_from_the_learned_potential": {"lattice_angstrom": [[6.152, 5.327, 0.0], [-7.689, 2.664, 0.0], [4.309, 1.144, 35.402]], "species": ["Hf", "Hf", "Hf", "Ge", "Ge", "Ge", "Hf", "Hf", "Ge", "Ge", "Ge", "Hf", "Hf", "Hf", "Si", "Si", "Si", "Si", "Si", "Si", "Si", "C", "C", "C", "C", "C", "C", "C", "Si", "Si", "Si", "Si", "Si", "Si", "Si", "C", "C", "C", "C", "C", "C", "C", "Si", "Si", "Si", "Si", "Si", "Si", "Si", "C", "C", "C", "C", "C", "C", "C", "Si", "Si", "Si", "Si", "Si", "Si", "Si", "C", "C", "C", "C", "C", "C", "C", "Si", "Si", "Si", "Si", "Si", "Si", "Si", "C", "C", "C", "C", "C", "C", "C", "Si", "Si", "Si", "Si", "Si", "Si", "Si", "C", "C", "C", "C", "C", "C", "C", "Si", "Si", "Si", "Si", "Si", "Si", "Si", "C", "C", "C", "C", "C", "C", "C", "Si", "Si", "Si", "Si", "Si", "Si", "Si", "C", "C", "C", "C", "C", "C", "C", "Si", "Si", "Si", "Si", "Si", "Si", "Si", "C", "C", "C", "C", "C", "C", "C", "Hf", "Hf", "Hf", "Ge", "Ge", "Hf", "C", "Hf", "Ge", "Ge", "Hf", "Ge", "Hf", "Hf", "Hf", "Hf", "Ge", "Ge", "Ge", "Hf", "Hf", "Hf", "Hf", "Hf"], "cartesian_positions_angstrom": [[4.212, 4.665, -15.241], [-4.579, 3.987, -15.236], [-1.132, 4.704, -15.253], [-0.684, 7.445, -15.191], [1.607, 3.681, -15.173], [-2.422, 2.222, -15.173], [1.548, 6.229, -13.816], [0.006, 1.787, -13.348], [-5.416, 3.173, -12.656], [-0.016, 4.388, -12.656], [3.92, 5.784, -12.651], [-1.577, 6.592, -12.591], [2.782, 3.339, -12.582], [-2.723, 3.413, -12.585], [-3.072, 5.33, -10.477], [-4.638, 2.678, -10.367], [0.006, 5.302, -10.368], [0.004, 0.09, -10.374], [1.46, 2.622, -10.377], [3.1, 5.348, -10.363], [-1.459, 2.62, -10.372], [3.06, 3.536, -9.858], [-1.542, 6.241, -9.855], [-3.05, 3.548, -9.856], [1.539, 6.218, -9.792], [-6.149, 3.556, -9.683], [-1.534, 0.888, -9.681], [0.0, 3.554, -9.681], [3.068, 3.545, -7.909], [-1.542, 6.23, -7.908], [-3.063, 3.553, -7.908], [1.538, 6.219, -7.874], [-6.152, 3.553, -7.828], [0.002, 3.555, -7.826], [-1.539, 0.892, -7.826], [-4.599, 4.442, -7.273], [4.606, 4.429, -7.272], [-1.545, 4.455, -7.272], [-0.006, 7.094, -7.257], [-3.084, 1.79, -7.257], [1.552, 4.444, -7.257], [-0.0, 1.778, -7.218], [0.0, 1.778, -5.334], [1.546, 4.442, -5.351], [-4.606, 4.443, -5.359], [4.611, 4.434, -5.358], [-3.08, 1.784, -5.351], [-1.543, 4.447, -5.358], [-0.003, 7.098, -5.351], [-6.146, 3.55, -4.727], [3.077, 3.55, -4.725], [-3.074, 3.556, -4.724], [-1.541, 6.216, -4.724], [-1.543, 0.886, -4.727], [-0.0, 3.559, -4.727], [1.538, 6.217, -4.726], [-6.152, 3.552, -2.832], [3.076, 3.552, -2.832], [-3.076, 3.552, -2.832], [-1.538, 6.215, -2.832], [-1.538, 0.888, -2.832], [0.0, 3.552, -2.832], [1.538, 6.215, -2.832], [-4.614, 2.664, -2.209], [-3.076, 5.327, -2.209], [-1.538, 2.664, -2.209], [0.0, 5.327, -2.209], [0.0, 0.0, -2.209], [1.538, 2.664, -2.209], [3.076, 5.327, -2.209], [-4.614, 2.664, -0.315], [-3.076, 5.327, -0.315], [-1.538, 2.664, -0.315], [0.0, 5.327, -0.315], [0.0, 0.0, -0.315], [1.538, 2.664, -0.315], [3.076, 5.327, -0.315], [-6.152, 3.552, 0.315], [3.076, 3.552, 0.315], [-3.076, 3.552, 0.315], [-1.538, 6.215, 0.315], [-1.538, 0.888, 0.315], [0.0, 3.552, 0.315], [1.538, 6.215, 0.315], [-6.152, 3.552, 2.203], [3.076, 3.552, 2.203], [-3.076, 3.552, 2.203], [-1.538, 6.215, 2.203], [-1.538, 0.888, 2.203], [0.0, 3.552, 2.203], [1.538, 6.215, 2.203], [0.0, 1.776, 2.826], [1.538, 4.44, 2.826], [-4.614, 4.44, 2.826], [4.614, 4.44, 2.826], [-3.076, 1.776, 2.826], [-1.538, 4.44, 2.826], [0.0, 7.103, 2.826], [-0.0, 1.777, 4.721], [1.536, 4.437, 4.718], [-4.612, 4.437, 4.719], [4.616, 4.441, 4.722], [-3.076, 1.774, 4.72], [-1.537, 4.44, 4.723], [-0.002, 7.102, 4.716], [-6.152, 3.546, 5.349], [3.076, 3.552, 5.345], [-3.073, 3.547, 5.357], [-1.535, 6.217, 5.362], [-1.537, 0.89, 5.36], [-0.002, 3.552, 5.36], [1.534, 6.213, 5.349], [1.53, 6.209, 7.227], [3.071, 3.549, 7.224], [-6.154, 3.546, 7.228], [-3.064, 3.545, 7.242], [-1.541, 0.9, 7.247], [-1.535, 6.214, 7.25], [0.001, 3.543, 7.249], [1.545, 2.648, 7.837], [3.062, 5.335, 7.849], [-3.08, 5.324, 7.845], [-4.607, 2.652, 7.856], [-0.005, 0.005, 7.88], [0.006, 5.322, 7.885], [-1.532, 2.666, 7.909], [-3.115, 5.348, 9.72], [1.55, 2.626, 9.721], [3.056, 5.336, 9.731], [-4.62, 2.676, 9.732], [6.093, 5.34, 9.776], [-0.04, 5.288, 9.79], [-1.5, 2.713, 9.836], [3.056, 3.57, 10.345], [-1.584, 6.206, 10.382], [-6.145, 3.514, 10.392], [-1.608, 0.912, 10.414], [0.084, 3.506, 10.426], [-3.077, 3.592, 10.431], [1.502, 6.234, 10.495], [1.697, 4.442, 12.102], [-0.327, 6.988, 12.191], [-3.375, 2.14, 12.209], [-5.551, 4.247, 12.345], [4.614, 5.366, 12.399], [-2.719, 5.172, 12.474], [-0.485, 4.858, 12.776], [-0.407, 2.597, 12.95], [-2.504, 3.239, 14.694], [1.856, 3.37, 14.788], [3.204, 5.816, 14.803], [-1.7, 7.537, 14.824], [-5.262, 3.125, 14.838], [-0.188, 5.245, 14.884], [-3.336, 5.582, 15.976], [-0.289, 2.087, 16.052], [-1.148, 4.425, 17.488], [-5.475, 4.273, 17.479], [4.249, 5.438, 17.456], [-0.711, 7.178, 17.532], [-3.319, 2.524, 17.464], [1.659, 4.437, 17.515], [-3.367, 5.601, 18.915], [-0.283, 2.043, 18.82]]}, "structure_relaxed_in_r2scan": {"lattice_angstrom": [[6.152, 5.327, 0.0], [-7.689, 2.664, 0.0], [4.384, 1.251, 35.5]], "species": ["Hf", "Hf", "Hf", "Ge", "Ge", "Ge", "Hf", "Hf", "Ge", "Ge", "Ge", "Hf", "Hf", "Hf", "Si", "Si", "Si", "Si", "Si", "Si", "Si", "C", "C", "C", "C", "C", "C", "C", "Si", "Si", "Si", "Si", "Si", "Si", "Si", "C", "C", "C", "C", "C", "C", "C", "Si", "Si", "Si", "Si", "Si", "Si", "Si", "C", "C", "C", "C", "C", "C", "C", "Si", "Si", "Si", "Si", "Si", "Si", "Si", "C", "C", "C", "C", "C", "C", "C", "Si", "Si", "Si", "Si", "Si", "Si", "Si", "C", "C", "C", "C", "C", "C", "C", "Si", "Si", "Si", "Si", "Si", "Si", "Si", "C", "C", "C", "C", "C", "C", "C", "Si", "Si", "Si", "Si", "Si", "Si", "Si", "C", "C", "C", "C", "C", "C", "C", "Si", "Si", "Si", "Si", "Si", "Si", "Si", "C", "C", "C", "C", "C", "C", "C", "Si", "Si", "Si", "Si", "Si", "Si", "Si", "C", "C", "C", "C", "C", "C", "C", "Hf", "Hf", "Hf", "Ge", "Ge", "Hf", "C", "Hf", "Ge", "Ge", "Hf", "Ge", "Hf", "Hf", "Hf", "Hf", "Ge", "Ge", "Ge", "Hf", "Hf", "Hf", "Hf", "Hf"], "cartesian_positions_angstrom": [[4.162, 4.62, -15.252], [-4.637, 3.922, -15.285], [-1.147, 4.674, -15.289], [-0.73, 7.425, -15.291], [1.566, 3.647, -15.26], [-2.458, 2.175, -15.259], [1.499, 6.203, -13.887], [-0.028, 1.752, -13.533], [-5.434, 3.171, -12.692], [-0.057, 4.346, -12.699], [3.883, 5.787, -12.696], [-1.602, 6.622, -12.641], [2.73, 3.294, -12.645], [-2.702, 3.39, -12.619], [-3.084, 5.327, -10.498], [-4.677, 2.683, -10.385], [0.003, 5.263, -10.386], [-0.013, 0.071, -10.399], [1.481, 2.625, -10.386], [3.123, 5.358, -10.38], [-1.471, 2.628, -10.392], [3.069, 3.554, -9.821], [-1.536, 6.216, -9.838], [-3.08, 3.54, -9.84], [1.534, 6.211, -9.82], [-6.17, 3.555, -9.687], [-1.531, 0.894, -9.682], [0.0, 3.536, -9.683], [3.073, 3.548, -7.897], [-1.54, 6.219, -7.906], [-3.072, 3.548, -7.906], [1.536, 6.213, -7.891], [-6.161, 3.551, -7.837], [0.002, 3.544, -7.835], [-1.534, 0.894, -7.835], [-4.607, 4.44, -7.263], [4.613, 4.431, -7.261], [-1.546, 4.444, -7.265], [-0.004, 7.091, -7.255], [-3.086, 1.782, -7.256], [1.547, 4.442, -7.252], [-0.001, 1.775, -7.206], [-0.0, 1.776, -5.333], [1.545, 4.442, -5.354], [-4.608, 4.441, -5.359], [4.613, 4.433, -5.358], [-3.082, 1.782, -5.356], [-1.544, 4.443, -5.36], [-0.002, 7.094, -5.356], [-6.147, 3.547, -4.724], [3.077, 3.549, -4.723], [-3.075, 3.553, -4.723], [-1.54, 6.214, -4.722], [-1.544, 0.885, -4.723], [-0.001, 3.558, -4.723], [1.538, 6.215, -4.722], [-6.152, 3.552, -2.832], [3.076, 3.552, -2.832], [-3.076, 3.552, -2.832], [-1.538, 6.215, -2.832], [-1.538, 0.888, -2.832], [0.0, 3.552, -2.832], [1.538, 6.215, -2.832], [-4.614, 2.664, -2.209], [-3.076, 5.327, -2.209], [-1.538, 2.664, -2.209], [0.0, 5.327, -2.209], [0.0, 0.0, -2.209], [1.538, 2.664, -2.209], [3.076, 5.327, -2.209], [-4.614, 2.664, -0.315], [-3.076, 5.327, -0.315], [-1.538, 2.664, -0.315], [0.0, 5.327, -0.315], [0.0, 0.0, -0.315], [1.538, 2.664, -0.315], [3.076, 5.327, -0.315], [-6.152, 3.552, 0.315], [3.076, 3.552, 0.315], [-3.076, 3.552, 0.315], [-1.538, 6.215, 0.315], [-1.538, 0.888, 0.315], [0.0, 3.552, 0.315], [1.538, 6.215, 0.315], [-6.152, 3.552, 2.203], [3.076, 3.552, 2.203], [-3.076, 3.552, 2.203], [-1.538, 6.215, 2.203], [-1.538, 0.888, 2.203], [0.0, 3.552, 2.203], [1.538, 6.215, 2.203], [0.0, 1.776, 2.826], [1.538, 4.44, 2.826], [-4.614, 4.44, 2.826], [4.614, 4.44, 2.826], [-3.076, 1.776, 2.826], [-1.538, 4.44, 2.826], [0.0, 7.103, 2.826], [0.0, 1.777, 4.724], [1.535, 4.439, 4.721], [-4.612, 4.439, 4.722], [4.615, 4.441, 4.724], [-3.076, 1.776, 4.723], [-1.538, 4.44, 4.724], [-0.002, 7.102, 4.718], [-6.151, 3.546, 5.349], [3.076, 3.552, 5.344], [-3.074, 3.549, 5.357], [-1.536, 6.216, 5.359], [-1.538, 0.891, 5.36], [-0.002, 3.552, 5.358], [1.533, 6.215, 5.348], [1.53, 6.214, 7.234], [3.071, 3.55, 7.229], [-6.149, 3.55, 7.236], [-3.063, 3.55, 7.25], [-1.541, 0.906, 7.254], [-1.534, 6.216, 7.254], [0.002, 3.548, 7.255], [1.545, 2.65, 7.842], [3.059, 5.333, 7.841], [-3.08, 5.33, 7.851], [-4.604, 2.657, 7.862], [-0.001, 0.008, 7.871], [0.006, 5.325, 7.885], [-1.532, 2.672, 7.907], [-3.103, 5.366, 9.733], [1.545, 2.648, 9.735], [3.067, 5.339, 9.723], [-4.614, 2.693, 9.747], [6.103, 5.349, 9.768], [-0.03, 5.296, 9.8], [-1.5, 2.718, 9.853], [3.064, 3.581, 10.354], [-1.565, 6.217, 10.386], [-6.14, 3.539, 10.39], [-1.6, 0.903, 10.38], [0.076, 3.519, 10.442], [-3.078, 3.613, 10.448], [1.519, 6.242, 10.483], [1.739, 4.508, 12.145], [-0.357, 7.049, 12.207], [-3.39, 2.193, 12.257], [-5.571, 4.27, 12.35], [4.66, 5.464, 12.378], [-2.682, 5.168, 12.466], [-0.462, 4.905, 12.811], [-0.383, 2.687, 12.97], [-2.494, 3.287, 14.708], [1.88, 3.456, 14.842], [3.308, 5.824, 14.813], [-1.653, 7.595, 14.878], [-5.256, 3.211, 14.842], [-0.146, 5.316, 14.898], [-3.297, 5.642, 15.972], [-0.28, 2.165, 16.054], [-1.121, 4.495, 17.525], [-5.461, 4.365, 17.516], [4.288, 5.497, 17.5], [-0.63, 7.239, 17.576], [-3.308, 2.571, 17.463], [1.669, 4.574, 17.55], [-3.33, 5.682, 18.922], [-0.261, 2.109, 18.849]]}}], "notes_on_the_results": {"notes": ["the search could add or remove atoms at the chemical potentials given, as if from a reservoir, and the interface energy includes what that gained; had the two crystals been their only source, with pure elements left over, the same cells would give 1.84 J/m², or less if those elements reacted in turn"]}, "run_times": ["structure search with the learned potential PET-MAD (164 atoms): 1,130 s on 16 vCPUs (AMD EPYC).", "r²SCAN relaxation in our DFT code (164 atoms): 174 s on 16 vCPUs (AMD EPYC).", "r²SCAN single point in our DFT code (164 atoms): 995 s on 16 vCPUs (Intel Xeon)."]}